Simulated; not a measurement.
{"material": "amorphous SiO₂/largely crystalline HfO₂ with an oxide layer of 75% Ba and 25% Ge", "family": "dipole layers between amorphous silica and largely crystalline hafnia", "design": {"dopant": "Ba", "codopant": "Ge", "share": 25}, "added_cations_1e14_per_cm2": {"Ba": 5.44, "Ge": 1.81}, "method": "Learned potentials made this structure. NEP89 quenched the two films, and PET-MAD relaxed them, and then, with every mass set to 25 u, melted the middle of the stack at 5000 K, held it at 3200 K for 4.5 ps, cooled it to 1400 K in 9 ps and then to 100 K, and relaxed it. r²SCAN at 500 eV (PAW, Γ point, dipole correction) then relaxed it for up to 12 steps, towards 0.12 eV/Å. Atoms tagged 0 stayed where the potentials put them, and those tagged 2 moved as one body. The undoped stacks' and crystalline oxides' values were calculated beforehand in the DFT code, with the same PAW files. A threshold shift is the vacuum step of a blank, which is the same stack with a layer of HfO₂, less this stack's.", "check_against_measurements": "This method missed its check: for six elements, differences between mean shifts were 0.32 V off, where 0.25 was allowed and predicting no change gives 0.44. That supports a large change's direction, and not its size. The other quantities are unchecked. No measured shift was compared for Ba. No measured shift was compared for Ge.", "limits": "There is no silicon channel, gate metal or fixed charge, and the layer was put at the interface by hand. The potentials have no explicit long-range electrostatics. PET-MAD's energies favour large dipoles more than r²SCAN's do, so it probably exaggerates differences between layers. The slab's free faces can set its gap. The melt's height is fixed by an assumed volume for each oxide, which the added thickness mostly repeats.", "note": "This is one small glass. Its step scatters from glass to glass by 0.6 to 1.2 V, depending on the layer, so only the mean of many is a prediction. A state's shares are as the DFT code divides it among the atoms, and another division would give other shares.", "zero_of_the_shifts": "The blank only adds HfO₂ to HfO₂, which should shift nothing, yet its vacuum step lies 0.26 ± 0.05 V from that of the stack with no layer, for an unknown cause. So the zero of these shifts is unsure by about that much, and those from the blank were mostly more negative than the measured ones.", "threshold_shift_of_all_cells_V": {"mean": -1.152, "standard_error": 0.093, "cells": 126, "mean_from_the_stack_with_no_layer": -0.889}, "r2SCAN": {"vacuum_step_hafnia_less_silica_eV": -1.122, "slab_gap_eV": 3.482, "highest_filled_state_shares": {"O": 0.96, "Si": 0.01, "Hf": 0.02, "Ba": 0.01, "Ge": 0.0}, "lowest_empty_state_shares": {"O": 0.45, "Si": 0.0, "Hf": 0.55, "Ba": 0.0, "Ge": 0.0}, "threshold_shift_V": -0.553, "largest_force_left_eV_per_angstrom": 0.109, "dopants": {"Ba": {"effective_coordination_number": 6.11, "oxygen_bond_angstrom": 2.736, "share_of_its_oxygens_on_Si": 0.54, "share_of_its_oxygens_on_Hf": 0.54}, "Ge": {"effective_coordination_number": 3.93, "oxygen_bond_angstrom": 1.754, "share_of_its_oxygens_on_Si": 0.12, "share_of_its_oxygens_on_Hf": 0.62}}, "Si_O_Si_bridges": 42, "oxygens_on_one_Si": 12, "O_O_bonds": 0}, "structure_from_the_learned_potentials": {"cell_angstrom": [10.5, 10.5, 30.0], "elements": "O O O Si O O O Si Si Si O O O O Si O O O O O O O O O O Si Si O O O Si Si O Si O O Si O O O Si Si Si O Si O O Si O O O O O O O O Si O Si O O Si Si O Si O Si Si O Si O O O Hf O O Hf O O Hf O O O Hf O O Hf Hf Hf O O Hf Hf O O O Hf Hf O O O O O O O Hf O Hf Hf Hf O O O O O O O Hf O O Hf O O Hf O Hf O O O Hf Hf O Hf O O O O O O O O Hf Hf O O Ba Ba O O O Ba O O O O Ba Ba Ba O O Ge Ge", "tags": "100111011010110110000010100110101110001000001010011100100010110000110111221221111112122221112211212222122111121212221111221121111111212112222121111111111111111111", "positions_angstrom": [[0.418, 9.007, 14.557], [8.244, 7.063, 5.332], [1.873, 1.411, 7.151], [4.524, 4.986, 12.058], [8.264, 5.362, 16.359], [2.334, 6.356, 10.344], [1.326, 9.439, 7.42], [7.309, 5.442, 11.321], [9.788, 2.609, 9.771], [7.905, 9.722, 8.627], [10.265, 0.763, 15.767], [9.821, 8.393, 6.61], [6.86, 9.164, 12.534], [1.453, 2.927, 13.167], [4.308, 3.884, 6.54], [4.647, 9.962, 11.194], [6.045, 2.834, 9.721], [9.495, 9.501, 8.957], [7.973, 9.884, 5.417], [5.726, 4.216, 5.817], [7.394, 2.097, 5.684], [3.8, 10.243, 7.645], [0.081, 0.623, 12.985], [7.485, 3.846, 7.734], [7.516, 5.763, 9.701], [7.238, 3.66, 6.121], [0.405, 1.994, 6.9], [0.452, 2.228, 10.818], [7.433, 3.811, 11.656], [1.698, 5.361, 7.887], [8.664, 7.003, 16.488], [2.68, 9.256, 8.268], [3.989, 3.999, 10.822], [3.04, 9.882, 11.242], [8.459, 1.836, 10.287], [7.784, 0.582, 7.746], [1.443, 4.853, 6.356], [3.001, 4.612, 5.846], [6.451, 1.223, 11.779], [8.394, 4.509, 5.342], [8.338, 4.94, 8.591], [3.43, 1.327, 7.541], [1.965, 6.646, 8.826], [0.536, 7.417, 8.883], [6.263, 10.099, 11.417], [4.382, 4.26, 8.144], [9.446, 4.181, 9.566], [0.031, 8.687, 8.013], [7.431, 8.528, 7.589], [2.375, 9.737, 9.775], [2.052, 0.618, 14.828], [8.282, 6.176, 12.33], [0.649, 3.451, 6.264], [0.347, 5.81, 5.553], [7.04, 9.786, 9.977], [4.195, 2.248, 6.453], [9.213, 5.822, 5.868], [9.158, 5.789, 7.495], [7.078, 2.429, 10.886], [9.852, 1.128, 6.02], [10.114, 6.822, 15.791], [1.117, 1.713, 12.221], [8.248, 0.815, 6.193], [3.086, 7.684, 8.208], [8.273, 8.459, 6.173], [10.147, 2.132, 8.296], [2.212, 6.919, 11.883], [4.523, 3.291, 9.457], [3.798, 1.894, 9.013], [0.553, 0.102, 14.489], [2.592, 8.525, 12.012], [5.752, 5.918, 11.491], [9.161, 1.026, 22.392], [5.237, 9.862, 23.093], [6.594, 4.56, 18.611], [3.963, 2.72, 24.291], [5.436, 6.183, 22.78], [8.714, 9.683, 20.538], [5.935, 9.631, 21.054], [2.944, 4.754, 20.437], [8.8, 5.591, 20.011], [9.558, 7.781, 21.873], [8.809, 7.583, 18.013], [2.857, 7.745, 24.037], [6.57, 2.919, 16.266], [1.069, 4.396, 22.598], [5.33, 2.649, 22.75], [7.791, 0.983, 23.928], [0.399, 6.392, 22.58], [3.242, 0.356, 17.16], [6.13, 2.539, 20.665], [7.376, 0.687, 20.492], [2.617, 4.398, 23.9], [3.418, 9.7, 24.486], [8.863, 3.781, 22.08], [7.191, 6.9, 21.748], [10.498, 2.594, 22.857], [2.206, 1.015, 20.562], [6.036, 8.131, 23.582], [6.885, 5.97, 24.278], [3.823, 4.303, 22.255], [6.351, 4.368, 22.373], [3.562, 4.862, 18.46], [8.751, 9.504, 23.891], [1.162, 8.34, 23.128], [1.362, 7.79, 16.0], [0.572, 2.262, 20.93], [5.189, 9.246, 19.228], [7.507, 4.104, 20.452], [8.012, 7.604, 23.452], [5.322, 9.008, 17.202], [9.159, 2.652, 24.41], [2.005, 5.907, 15.898], [1.486, 2.728, 24.462], [1.587, 6.154, 24.341], [1.141, 0.737, 22.922], [3.218, 8.429, 15.447], [8.342, 7.53, 20.006], [6.505, 0.318, 18.771], [3.372, 10.036, 19.812], [10.248, 9.833, 22.329], [3.89, 7.773, 22.379], [1.011, 9.738, 20.72], [1.969, 4.533, 17.241], [6.174, 0.04, 24.668], [5.169, 6.19, 18.593], [6.459, 7.613, 19.256], [1.163, 4.474, 19.214], [3.817, 7.646, 19.016], [2.062, 8.278, 19.732], [10.463, 2.887, 19.109], [1.29, 8.194, 17.945], [7.923, 4.296, 23.776], [4.846, 5.636, 20.541], [6.454, 0.921, 22.364], [1.716, 6.555, 20.851], [8.531, 2.501, 19.6], [6.684, 2.735, 24.258], [9.315, 6.029, 23.788], [3.84, 0.923, 22.414], [4.042, 6.011, 24.299], [1.569, 1.453, 16.659], [2.716, 1.119, 24.061], [3.163, 2.724, 20.245], [0.801, 6.676, 12.544], [10.211, 4.824, 13.875], [4.878, 2.335, 18.219], [7.735, 7.937, 15.571], [2.87, 2.981, 16.424], [1.203, 1.3, 18.707], [7.542, 10.424, 16.236], [5.215, 10.489, 14.974], [5.031, 4.264, 13.356], [3.423, 6.088, 12.573], [5.53, 5.766, 16.598], [9.389, 8.469, 12.258], [5.611, 7.336, 14.203], [4.133, 2.089, 13.929], [0.36, 3.203, 17.097], [2.449, 0.76, 11.889], [4.144, 9.752, 16.118], [6.789, 4.532, 16.758]]}, "structure_after_r2SCAN": {"cell_angstrom": [10.5, 10.5, 30.0], "elements": "O O O Si O O O Si Si Si O O O O Si O O O O O O O O O O Si Si O O O Si Si O Si O O Si O O O Si Si Si O Si O O Si O O O O O O O O Si O Si O O Si Si O Si O Si Si O Si O O O Hf O O Hf O O Hf O O O Hf O O Hf Hf Hf O O Hf Hf O O O Hf Hf O O O O O O O Hf O Hf Hf Hf O O O O O O O Hf O O Hf O O Hf O Hf O O O Hf Hf O Hf O O O O O O O O Hf Hf O O Ba Ba O O O Ba O O O O Ba Ba Ba O O Ge Ge", "tags": "100111011010110110000010100110101110001000001010011100100010110000110111221221111112122221112211212222122111121212221111221121111111212112222121111111111111111111", "positions_angstrom": [[0.334, 8.79, 14.342], [8.244, 7.063, 5.332], [1.873, 1.411, 7.151], [4.5, 4.938, 12.034], [8.146, 5.165, 16.131], [2.338, 6.314, 10.326], [1.326, 9.439, 7.42], [7.26, 5.404, 11.294], [9.786, 2.597, 9.768], [7.905, 9.722, 8.627], [10.175, 0.539, 15.55], [9.821, 8.393, 6.61], [6.917, 9.166, 12.535], [1.39, 2.796, 13.174], [4.308, 3.884, 6.54], [4.654, 9.851, 11.217], [6.05, 2.838, 9.692], [9.495, 9.501, 8.957], [7.973, 9.884, 5.417], [5.726, 4.216, 5.817], [7.394, 2.097, 5.684], [3.8, 10.243, 7.645], [0.069, 0.459, 12.806], [7.485, 3.846, 7.734], [7.528, 5.775, 9.694], [7.238, 3.66, 6.121], [0.405, 1.994, 6.9], [0.468, 2.201, 10.784], [7.422, 3.782, 11.634], [1.698, 5.361, 7.887], [8.595, 6.792, 16.321], [2.68, 9.256, 8.268], [3.953, 3.935, 10.823], [3.043, 9.818, 11.244], [8.458, 1.819, 10.281], [7.784, 0.582, 7.746], [1.443, 4.853, 6.356], [3.001, 4.612, 5.846], [6.413, 1.201, 11.739], [8.394, 4.509, 5.342], [8.338, 4.94, 8.591], [3.43, 1.327, 7.541], [1.965, 6.646, 8.826], [0.536, 7.417, 8.883], [6.267, 10.067, 11.421], [4.382, 4.26, 8.144], [9.438, 4.172, 9.572], [0.031, 8.687, 8.013], [7.431, 8.528, 7.589], [2.381, 9.726, 9.772], [1.997, 0.37, 14.666], [8.195, 6.138, 12.336], [0.649, 3.451, 6.264], [0.347, 5.81, 5.553], [7.028, 9.766, 9.966], [4.195, 2.248, 6.453], [9.213, 5.822, 5.868], [9.158, 5.789, 7.495], [7.063, 2.402, 10.86], [9.852, 1.128, 6.02], [10.04, 6.588, 15.631], [1.108, 1.615, 12.171], [8.248, 0.815, 6.193], [3.086, 7.684, 8.208], [8.273, 8.459, 6.173], [10.147, 2.132, 8.296], [2.186, 6.852, 11.87], [4.52, 3.282, 9.449], [3.798, 1.894, 9.013], [0.498, -0.123, 14.302], [2.519, 8.471, 11.981], [5.696, 5.863, 11.395], [8.975, 0.778, 22.147], [5.051, 9.614, 22.848], [6.468, 4.329, 18.354], [3.777, 2.472, 24.046], [5.25, 5.935, 22.535], [8.543, 9.444, 20.319], [5.756, 9.391, 20.8], [2.784, 4.51, 20.186], [8.648, 5.34, 19.838], [9.372, 7.54, 21.645], [8.738, 7.297, 17.862], [2.671, 7.497, 23.792], [6.429, 2.717, 16.009], [0.883, 4.148, 22.353], [5.144, 2.402, 22.505], [7.604, 0.735, 23.684], [0.213, 6.144, 22.335], [3.138, 0.118, 17.003], [5.966, 2.289, 20.424], [7.211, 0.455, 20.255], [2.43, 4.15, 23.655], [3.232, 9.452, 24.241], [8.676, 3.514, 21.84], [6.997, 6.654, 21.507], [10.312, 2.346, 22.612], [2.033, 0.754, 20.335], [5.85, 7.883, 23.337], [6.699, 5.722, 24.033], [3.637, 4.055, 22.01], [6.165, 4.12, 22.128], [3.408, 4.646, 18.215], [8.565, 9.256, 23.646], [0.976, 8.092, 22.883], [1.304, 7.54, 15.743], [0.405, 2.025, 20.693], [5.031, 9.024, 18.964], [7.329, 3.877, 20.217], [7.826, 7.356, 23.207], [5.195, 8.747, 16.929], [8.973, 2.405, 24.165], [1.923, 5.649, 15.641], [1.3, 2.48, 24.218], [1.401, 5.906, 24.096], [0.955, 0.489, 22.677], [3.13, 8.233, 15.188], [8.169, 7.294, 19.803], [6.356, 0.094, 18.524], [3.206, 9.777, 19.609], [10.062, 9.585, 22.084], [3.704, 7.525, 22.134], [0.826, 9.485, 20.473], [1.818, 4.301, 17.007], [5.988, -0.208, 24.423], [5.022, 5.971, 18.353], [6.315, 7.394, 18.999], [1.013, 4.235, 18.977], [3.681, 7.406, 18.8], [1.918, 8.04, 19.498], [10.302, 2.657, 18.882], [1.219, 7.969, 17.676], [7.737, 4.048, 23.531], [4.723, 5.354, 20.284], [6.268, 0.673, 22.119], [1.561, 6.31, 20.618], [8.363, 2.267, 19.367], [6.498, 2.487, 24.014], [9.129, 5.781, 23.543], [3.654, 0.675, 22.17], [3.856, 5.763, 24.054], [1.453, 1.216, 16.484], [2.53, 0.871, 23.816], [2.985, 2.473, 19.988], [0.769, 6.546, 12.486], [10.071, 4.673, 13.752], [4.752, 2.129, 18.009], [7.699, 7.785, 15.446], [2.753, 2.742, 16.257], [1.029, 1.05, 18.491], [7.43, 10.289, 15.977], [5.082, 10.376, 14.796], [5.066, 4.248, 13.322], [3.408, 6.039, 12.555], [5.411, 5.562, 16.366], [9.387, 8.35, 12.073], [5.601, 7.198, 14.139], [4.072, 2.072, 13.896], [0.222, 2.955, 16.87], [2.481, 0.722, 11.854], [4.019, 9.565, 15.89], [6.667, 4.327, 16.509]]}, "run_times": ["melt and quench of 2 cells with the learned potential PET-MAD, 64 runs (162 atoms): 2,371 to 5,927 s each on 4 vCPUs (AMD EPYC, Intel Xeon).", "r²SCAN relaxation, 126 runs (162 atoms): 121 to 983 s each on 16 vCPUs (AMD EPYC, Intel Xeon).", "HSE06 single point, 4 runs (162 atoms): 377 to 1,024 s each on 16 vCPUs (AMD EPYC, Intel Xeon).", "r²SCAN relaxation (162 atoms): 635 s on 16 vCPUs (AMD EPYC)."]}